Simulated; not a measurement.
{"formula": "FeCo5Ni2", "space_group": "I4/mmm", "property": "magnetic ground state among collinear orders", "method": {"name": "r²SCAN", "program": "dft", "known_error": "On metals of V to Ni other than oxides and halides in our tests, it told rightly whether a magnet has a net moment or is an antiferromagnet in 82 of 96, made strong magnets' net moments 14% too large on average, and gave moments to 13 of 22 that have no magnetic order. Its competing phases and elements may have used any of our builds. Put on one zero, their energies agreed within 0.13 meV per atom in nine of ten, but about one magnetic run in fifty ended in another state."}, "notes": ["The moments are spins alone, and a site's is that within a sphere whose radius is about 0.4 of its atom's shortest bond.", "A label such as Co1 counts that element's sites, in the structure's order.", "Moments that are too large can reverse the polarisation's sign, as they do in iron.", "r²SCAN puts the magnetic metals Cr, Fe and Co too low in energy beside many of their compounds, so one that has been made can seem unstable, most of all where that element is among its competing phases.", "In our tests r²SCAN made most magnetic metals' net moments too large, a few by over half. A weak moment can be several times too large, and even a large one may not be real."], "caution": "Some of these results are doubtful; see the notes after them.", "values": {"magnetic_order": "ferromagnetic", "kind_of_order_is_decided_in_this_method": true, "net_moment_μB_per_formula_unit": 13.42, "magnetisation_T": 1.8, "site_moments_μB": {"Fe": 2.9, "Co1": 1.9, "Co2": 1.97, "Ni": 0.78}, "spin_polarisation_at_fermi_level_percent": -72, "list_of_orders": [{"order": "parallel spins", "energy_meV_per_magnetic_atom": 0}, {"order": "spins opposed in none of the Co1–Fe pairs at 2.46 Å, none of the Co2–Co2 pairs at 2.46 Å, none of the Co2–Fe pairs at 2.51 Å and all of the Co2–Co2 pairs at 3.52 Å", "energy_meV_per_magnetic_atom": 49}, {"order": "spins opposed in all of the Co1–Fe pairs at 2.46 Å, none of the Co2–Co2 pairs at 2.46 Å, none of the Co2–Fe pairs at 2.51 Å and none of the Co2–Co2 pairs at 3.52 Å", "energy_meV_per_magnetic_atom": 99}, {"order": "Co opposed to Fe (spins opposed in all of the Co1–Fe pairs at 2.46 Å, none of the Co2–Co2 pairs at 2.46 Å, all of the Co2–Fe pairs at 2.51 Å and none of the Co2–Co2 pairs at 3.52 Å)", "energy_meV_per_magnetic_atom": 151}]}, "structure": {"cell": {"a": 3.485, "c": 14.289}, "sites": [["Fe", "2a", 0, 0, 0], ["Co", "2b", 0, 0, 0.5], ["Co", "8g", 0, 0.5, 0.1267], ["Ni", "4e", 0, 0, 0.2499]], "relaxed_in": "r²SCAN", "starting_structure": "a calculated one from the Alexandria database"}, "ground_state": {"method": "r²SCAN", "program": "dft", "energy_above_hull_meV_per_atom": 79}, "notes_on_the_results": {"notes": ["By their coarse meshes of k-points, the list's energies can be several meV off.", "The polarisation is averaged over about 0.1 eV, and is negative since it favours the minority spin.", "This is the lowest state found from 21 collinear starts. The list's distances and energies, per Fe or Co or Ni atom, are from rougher runs with fewer k-points, on the structure relaxed from parallel spins. With the two compared states relaxed and with the full k-points, the best other state lies 47 meV per Fe or Co or Ni atom higher. The list leaves out further states, from +148 up."]}}